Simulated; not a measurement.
{"formula": "Y2Ni2Te", "space_group": "P-6m2", "property": "electric field gradients and quadrupole couplings", "method": {"name": "r²SCAN", "program": "our DFT code", "known_error": "In our tests on 74 crystals, none a known magnet or with a U, 83 quadrupole couplings lay typically 10% from the measured ones, but small ones can be far off, and in four salts with nearly degenerate d orbitals Fe's Mössbauer splittings were mostly 1.6 to 3 times too large."}, "notes": ["The gradients are for atoms at rest. Vzz is the tensor's principal value of largest size. A coupling is the size of eQVzz/h, for the isotope's tabulated quadrupole moment Q (Stone, IAEA, INDC(NDS)-0833, 2021). A site's number counts its element's sites in the structure's order.", "Spin–orbit coupling is left out, which can move the gradients at and beside Te. In our tests it moved some heavy elements' by next to nothing, and Bi's in Bi₂Se₃ by over half.", "The gradients are those of the magnetic state, whose order, uneven filling of the orbitals or slight distortion can give a site a gradient or an asymmetry that the structure's symmetry forbids. Where it makes a site's atoms differ, the largest is given. An NQR line leaves out the hyperfine field of that order, which would split it."], "caution": "Some of these results are doubtful; see the notes after them.", "values": {"sites": {"Y": {"Vzz_1e21_V_per_m2": -5.35, "asymmetry": 0.0}, "Ni1": {"Vzz_1e21_V_per_m2": -3.27, "asymmetry": 0.0, "Vzz_axis": "along c", "isotope": "61Ni", "quadrupole_coupling_size_MHz": 12.8, "highest_NQR_line_MHz": 6.4}, "Ni2": {"Vzz_1e21_V_per_m2": -3.21, "asymmetry": 0.0, "Vzz_axis": "along c", "isotope": "61Ni", "quadrupole_coupling_size_MHz": 12.6, "highest_NQR_line_MHz": 6.29}, "Te": {"Vzz_1e21_V_per_m2": 8.48, "asymmetry": 0.0}}}, "structure": {"cell": {"a": 4.003, "c": 7.993}, "sites": [["Y", "2g", 0, 0, 0.2301], ["Ni", "1c", "1/3", "2/3", 0], ["Ni", "1e", "2/3", "1/3", 0], ["Te", "1d", "1/3", "2/3", 0.5]], "relaxed_in": "r²SCAN", "starting_structure": "a guess, made by putting other elements into another crystal's structure, and relaxing or resizing it with learned potentials"}, "ground_state": {"method": "r²SCAN", "program": "our DFT code", "energy_above_hull_meV_per_atom": 15, "magnetic_order": "ferromagnetic", "kind_of_order_is_decided_in_this_method": false}, "notes_on_the_results": {"notes": ["By Löwdin's projections, Ni1's d orbitals hold 8.86 electrons, and dxy + dx²−y² − (dxz + dyz)/2 − dz² is −0.21, with z along the axis of Vzz; Ni2's d orbitals hold 8.85 electrons, and dxy + dx²−y² − (dxz + dyz)/2 − dz² is −0.17, with z along the axis of Vzz. These counts move charge from anions to cations, so they compare only between sites with like neighbours, and to about 0.03 electron. A positive imbalance makes Vzz more positive, but uneven p orbitals, which aren't counted, often outweigh it.", "The gradient at Ni1 and Ni2 is less sure than the known error says. In our repeats of gradients over 0.3 × 10²¹ V/m² that passed our other checks, our DFT code's and VASP's sizes differed by over a quarter at 17 of 48 sites of Ni and 12 of 44 of Ir, against 4% of all others.", "At Y and Te, a coarser mesh of k-points may change the gradient by up to a quarter, or by 0.04 × 10²¹ V/m² where it is small.", "The remaining notes are on the crystal's structure and ground state.", "The magnetic order is undecided, since the lowest states are too close to rank with confidence. DFT often gives a metal weak moments that the real one lacks, so this one's may not be real."]}, "run_times": {"this_property": ["Our DFT code, r²SCAN single point with electric field gradients (5 atoms, 4,400 k-points, spin-polarised): 96 s on 16 vCPUs (AMD EPYC).", "Our DFT code, r²SCAN single point with electric field gradients (5 atoms, 2,048 k-points, spin-polarised): 3.0 min on 4 vCPUs (AMD EPYC).", "Our DFT code, r²SCAN single point (5 atoms, 1,152 k-points, spin-polarised): 2.2 min on 4 vCPUs (AMD EPYC).", "Together these used 47 vCPU-minutes."]}}